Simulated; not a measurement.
{"formula": "PmTbIn2Te4", "space_group": "P2/m", "property": "relaxed structure and formation energy", "method": {"name": "r²SCAN+rVV10", "program": "our DFT code"}, "notes": ["A learned potential took the relaxation's first steps, and DFT finished it. No distortion of lower symmetry was looked for, except any that an order of spins or orbitals brings, so the crystal may be unstable against one.", "The values with spin–orbit coupling rest on a further run, with no atom moved. All the others leave it out. In our tests on six compounds, our DFT code and VASP differed by 0.01 eV per atom on average in the coupling's effect on the formation energy. The coupling's change in the states at the Fermi level is from a coarse mesh of k-points, which in our tests left it up to 0.06 per eV per atom off.", "The hull is built from a list of measured and predicted phases of these elements, in the same method. Most of those were relaxed by a learned potential and then loosely by DFT, which in a few left the potential's cell as it was.", "The density takes Pm's mass number as 145.", "A label such as In1 counts that element's sites, in the structure's order.", "Our list of phases has no other structure of this formula, so none was compared.", "Pm and Tb are calculated as trivalent, with their 4f electrons held in the core, so those moments and levels are left out. Their PAW files are pslibrary's, regenerated with an added f projector that was set by agreement with VASP.", "Holding 4f in the core leaves false steps in formation energy from one lanthanide to the next. The energy above the hull mostly cancels these steps. A frozen 4f shell overstates the lanthanides' contraction.", "Promethium has no stable isotope, so this crystal is radioactive.", "Its values with spin–orbit coupling are our DFT code's without it, plus the changes that VASP finds in r²SCAN, since our DFT code can't add it with our PAW files that hold 4f electrons in the core."], "caution": "Some of these results are doubtful; see the notes after them.", "values": {"formation_energy_eV_per_atom": -1.149, "energy_above_hull_meV_per_atom": 28, "band_gap_eV": 0.0, "states_at_fermi_level_per_eV_per_atom": 0.03, "unenhanced_sommerfeld_coefficient_mJ_per_K2_per_mol_of_atoms": 0.06, "density_g_per_cm3": 6.4, "volume_Å3_per_atom": 33.85, "magnetic_order_without_4f_moments": "none", "formation_energy_with_spin_orbit_eV_per_atom": -1.134, "band_gap_with_spin_orbit_eV": 0.0, "states_at_fermi_level_with_spin_orbit_per_eV_per_atom": 0.03, "dimensions_of_bonding": 3, "is_polar": false, "nearest_neighbours_Å": {"Tb–Te": 3.1, "Pm–Te": 3.15, "In–Te": 3.35}, "neighbours": {"Pm": "6 Te at 3.15 Å [PmTe₆ octahedron]", "Tb": "6 Te at 3.10 Å [TbTe₆ octahedron]", "In1": "6 Te at 3.39 Å [InTe₆ octahedron, angles 81 to 99°]", "In2": "6 Te at 3.35 Å [InTe₆ octahedron, angles 81 to 99°]", "Te1": "2 Tb at 3.10 Å, 1 Pm at 3.15 Å and 3 In (1 at 3.35 and 2 at 3.39 Å)", "Te2": "1 Tb at 3.10 Å, 2 Pm at 3.15 Å and 3 In (2 at 3.35 and 1 at 3.39 Å)"}, "lowest_mixture_of_other_formulas": [{"formula": "Pm2Te3", "space_group": "Pnma", "share_of_atoms": 0.312, "formation_energy_eV_per_atom": -1.732, "structure_is_by_analogy": true}, {"formula": "Tb2Te3", "space_group": "Fddd", "share_of_atoms": 0.312, "formation_energy_eV_per_atom": -1.684, "structure_is_from": "the Materials Project"}, {"formula": "In4Te3", "space_group": "Pnnm", "share_of_atoms": 0.292, "formation_energy_eV_per_atom": -0.377, "structure_is_from": "the Materials Project"}, {"formula": "In", "share_of_atoms": 0.083}], "energy_above_that_mixture_meV_per_atom": 28}, "structure": {"cell": {"a": 7.65, "b": 4.414, "c": 8.414, "beta": 107.61}, "sites": [["Pm", "1a", 0, 0, 0], ["Tb", "1e", 0.5, 0.5, 0], ["In", "1f", 0, 0.5, 0.5], ["In", "1g", 0.5, 0, 0.5], ["Te", "2m", 0.2636, 0, 0.7762], ["Te", "2n", 0.2471, 0.5, 0.2268]], "relaxed_in": "r²SCAN+rVV10", "before_relaxation": {"source": "a calculated one from the Alexandria database", "space_group": "P2/m", "cell": {"a": 7.727, "b": 4.46, "c": 8.507, "beta": 107.61}, "sites": [["Pm", "1a", 0, 0, 0], ["Tb", "1e", 0.5, 0.5, 0], ["In", "1f", 0, 0.5, 0.5], ["In", "1g", 0.5, 0, 0.5], ["Te", "2m", 0.2642, 0, 0.7785], ["Te", "2n", 0.2461, 0.5, 0.2243]]}}, "notes_on_the_results": {"notes": ["The states at the Fermi level are averaged over about 0.1 eV. Its bands overlap so little that this average may be what gives it most of them, so they and the Sommerfeld coefficient are only rough.", "Through its 6 Te, Pm shares edges with 2 Pm, 4 Tb and 6 In, and corners with 6 In. Through its 6 Te, Tb shares edges with 4 Pm, 2 Tb and 6 In, and corners with 6 In. Through its 6 Te, In1 shares edges with 4 Pm, 2 Tb and 6 In, and corners with 6 Tb. Through its 6 Te, In2 shares edges with 2 Pm, 4 Tb and 6 In, and corners with 6 Pm.", "The formation energy is relative to double hcp Pm, hcp Tb (taken without spin, though weak 5d moments would lower that metal by about 20 meV per atom in r²SCAN with 4f frozen), fcc In and trigonal Te.", "No lower state came from starting with parallel spins.", "It has no gap, as the valence and conduction bands overlap, by at least 0.14 eV.", "In VASP's r²SCAN it has no gap with spin–orbit coupling, as the valence and conduction bands overlap by at least 0.14 eV. Without it there is none, as they overlap by at least 0.14 eV. The two overlaps come from different k-points, so a change in them needn't all be the coupling's.", "Its bands, in r²SCAN+rVV10, touch or overlap only slightly, and that functional can close a real gap."], "on_the_method": {"known_error": "On compounds with a large volume per atom in our tests, it missed measured formation enthalpies by 0.06 eV per atom and volumes by 1.7% on average. Its competing phases and elements may have used any of our builds. Put on one zero, their energies agreed within 0.13 meV per atom in nine of ten, but about one magnetic run in fifty ended in another state."}}, "run_times": {"relaxation_and_ground_state": ["The learned potential PET-OMat, first guess at the structure, which DFT may not use (8 atoms): 10 s on 4 vCPUs (AMD EPYC).", "Our DFT code, r²SCAN+rVV10 single point, 2 runs (8 atoms): 8 s (120 k-points, light settings) and 12 s (36 k-points, spin-polarised) on 4 vCPUs (AMD EPYC).", "Our DFT code, r²SCAN+rVV10 single point, 2 runs (8 atoms, 120 k-points, spin-polarised, light settings): 5 to 11 s each on 16 vCPUs.", "Our DFT code, r²SCAN+rVV10 relaxation, 2 runs (8 atoms): 8 s (140 k-points, 6 steps) and 15 s (336 k-points, 5 steps) on 16 vCPUs (AMD EPYC).", "Our DFT code, r²SCAN+rVV10 single point with band energies, 2 runs (8 atoms, 168 k-points): 5 s (bands at 30 k-points) and 22 s (bands at 252 k-points) on 16 vCPUs."]}}